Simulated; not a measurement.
{"formula": "BaMgGeSe4", "space_group": "P2_1/m", "property": "effective masses", "method": {"name": "r²SCAN+rVV10 without spin–orbit coupling or phonons, as the bare bands' conductivity masses, averaged over each edge's carriers at 300 K", "program": "The DFT code and BoltzTraP2 26.3.1", "known_error": "In our tests against HSE06 with spin–orbit coupling, r²SCAN's mean masses were 8% off for the electrons of 12 semiconductors and 13% off for the holes of nine, which were mostly too light."}, "notes": ["A carrier's mass is the harmonic mean over directions.", "The distance to the next band is the least at one k-point, among the states within 0.1 eV of the edge.", "Coordinates of k are in the reciprocal axes of the conventional cell.", "The remaining notes are on the crystal's structure and ground state.", "The gap in r²SCAN+rVV10 is typically 20 to 30% too narrow, by our tests."], "caution": "Some of these results are doubtful; see the notes after them.", "values": {"electron_mass_mₑ": 0.7, "electron_masses_by_direction_mₑ": {"along b": 0.51, "at 4° from [101]": 0.52, "at 20° from [10−1]": 2.6}, "electron_density_of_states_mass_mₑ": 0.88, "effective_density_of_conduction_states_at_300_K_per_cm3": 2.1e+19, "conduction_bottom_at": "zone-boundary point k = (0.5, 0, 0)", "distance_to_the_next_conduction_band_eV": 0.26, "hole_mass_mₑ": 0.9, "hole_masses_by_direction_mₑ": {"along b": 0.35, "along a": 2.4, "normal to the ab plane": 44}, "hole_density_of_states_mass_mₑ": 2.6, "effective_density_of_valence_states_at_300_K_per_cm3": 1.1e+20, "valence_top_at": "zone-boundary point k = (0, 0, 0.5)", "distance_to_the_next_valence_band_eV": 0.41}, "structure": {"cell": {"a": 6.471, "b": 7.21, "c": 8.541, "beta": 105.18}, "sites": [["Ba", "2e", 0.227, 0.25, 0.0678], ["Mg", "2e", 0.2805, 0.25, 0.6219], ["Ge", "2e", 0.7981, 0.25, 0.6743], ["Se", "2e", 0.529, 0.25, 0.4316], ["Se", "2e", 0.6245, 0.25, 0.8869], ["Se", "4f", 0.039, -0.0003, 0.7205]], "relaxed_in": "r²SCAN+rVV10", "starting_structure": "a calculated one from the Alexandria database"}, "ground_state": {"method": "r²SCAN+rVV10", "program": "dft", "energy_above_hull_meV_per_atom": 94, "magnetic_order": "none"}, "notes_on_the_results": {"notes": ["HSE06 puts the valence top at Γ, so the holes' masses may differ from these.", "With spin–orbit coupling the valence top is at Γ, so the holes' masses may differ from these."]}, "run_times": {"this_property": ["r²SCAN+rVV10 single point with band energies, 6 runs (14 atoms, 24 k-points): from 11 s (bands at 48 k-points) to 31 s (bands at 320 k-points) on 16 vCPUs (AMD EPYC), summing to 2.0 min.", "r²SCAN+rVV10 single point with band energies (14 atoms, 24 k-points, bands at 1 k-point): 12 s on 4 vCPUs (AMD EPYC).", "BoltzTraP2, band interpolation and Boltzmann transport (14 atoms, 4 bands, 762 irreducible k-points): 16 s on 4 vCPUs (Intel Xeon).", "Together these used 34 vCPU-minutes."]}}